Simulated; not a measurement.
{"formula": "AgBi2CuO2Se2", "space_group": "P-4m2", "property": "large polarons", "method": {"name": "r²SCAN, by Fröhlich's model and Feynman's solution of it, from the band masses, the Born charges and the vibrations at Γ", "program": "dft", "known_error": "In our tests on six simple semiconductors and halides, the electrons' coupling lay within 20% of the value that follows from measurements in five (listed by Devreese, arXiv:cond-mat/0004497) and was half of it in CuCl (whose measured phonon we took from memory), and holes, edges of d or f bands and compounds of Pb, Bi or Po weren't tested."}, "notes": ["Spin–orbit coupling is left out. Where an edge is made of the levels of Bi or Se, other than s levels, it can change that carrier's mass severalfold, and the other values change with the mass.", "Masses are in electron masses, at the polar phonons' energy from each band edge, and α is the Fröhlich coupling. The model leaves out short-range forces, which can trap a carrier whatever its α.", "Here k is in the reciprocal vectors of the cell that is given.", "The remaining notes are on the crystal's structure and ground state.", "r²SCAN binds monovalent Cu in oxides too weakly against divalent Cu and the metal, by about 0.1 eV for each Cu atom in our test against measurement. So it makes Cu₂O unstable against CuO and Cu, though the real one is stable.", "The ground state's two gaps alone don't show whether spin–orbit coupling has inverted the bands.", "r²SCAN puts Cu's and Ag's filled d levels too high, so such a compound's gap is typically 0.6 to 1.1 eV too narrow, and can close.", "With spin–orbit coupling a gap in r²SCAN is usually too narrow, unless the bands are inverted, so it needn't be nearer the real one than the gap without."], "caution": "Some of these results are doubtful; see the notes after them.", "values": {"electron_frohlich_coupling": null, "electron_polaron_binding_meV": null, "electron_polaron_mass_m_e": null, "hole_frohlich_coupling": null, "hole_polaron_binding_meV": null, "hole_polaron_mass_m_e": null, "mean_longitudinal_polar_phonon_meV": null}, "structure": {"cell": {"a": 3.949, "c": 9.36}, "sites": [["Ag", "1a", 0, 0, 0], ["Bi", "2g", 0, 0.5, 0.367], ["Cu", "1b", 0.5, 0.5, 0], ["O", "1c", 0.5, 0.5, 0.5], ["O", "1d", 0, 0, 0.5], ["Se", "2g", 0, 0.5, 0.8104]], "relaxed_in": "r²SCAN", "starting_structure": "a calculated one from the Open Quantum Materials Database"}, "ground_state": {"method": "r²SCAN", "program": "dft", "energy_above_hull_meV_per_atom": 27, "magnetic_order": "none"}, "notes_on_the_results": {"notes": ["A vibration at Γ is imaginary, at 46i cm⁻¹, so the crystal would distort. That vibration's kinetic energy is 64% Se, 16% Ag and 15% Cu.", "ε∞ is 11.82. What follows is for the undistorted crystal, and leaves out any vibration that stays imaginary with the long wave's own field. By the others, 1/ε∞ − 1/ε₀, as a mean over directions, is 0.0831. The longitudinal polar modes that screen most lie between 11 and 57 meV. One mean stands for them only roughly. Of all this, only ε∞ counts as a value.", "Electrons, at Z: the conductivity mass is 0.20, and α uses ⟨√m⟩² = 0.21. Summed over the polar modes, α is 0.93, and with a mean phonon of 25 meV the length √(ħ/2mω) is 27.0 Å. The polaron is bound by 23.8 meV, and its mass is 0.24. Another valley at Γ, 0.10 eV further from the gap, is left out. None of these numbers for the electrons counts as a value, since the crystal would distort.", "Holes, at a point near k = (0.19, 0.19, 0): the conductivity mass is 0.53, and α uses ⟨√m⟩² = 0.71. Summed over the polar modes, α is 1.72, and with a mean phonon of 25 meV the length √(ħ/2mω) is 14.6 Å. The polaron is bound by 44.3 meV, and its mass is 0.84. With the band's anisotropy, the coupling is taken to add to the polaron's mass as α = 2.33 would in a round band. By direction and band, the masses run from about 0.23 to 2.5 or more, so one mass stands for them only roughly. Another valley at a point near k = (0.31, 0, 0.5), 0.09 eV further from the gap, is left out. None of these numbers for the holes counts as a value, since the crystal would distort.", "With so narrow a calculated gap, ε∞ and a light band's mass can be far off, and the polarons' values with them."]}, "run_times": {"this_property": ["r²SCAN DFPT Γ-point phonons, permittivity and Born charges with their ground state (8 atoms, 144 k-points, 486-point k-mesh for the density and further k-points of its own for the field's response): 6.6 min on 16 vCPUs (Intel Xeon).", "r²SCAN single point with band energies, 7 runs (8 atoms, 144 k-points): from 9 s (bands at 3 k-points) to 46 s (bands at 91 k-points) on 4 vCPUs (Intel Xeon), summing to 2.4 min.", "Together these used 1.9 vCPU-hours."]}}